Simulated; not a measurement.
{"formula": "CsSbF6", "space_group": "R-3m", "property": "Bader charges", "method": {"name": "r²SCAN, with Bader's analysis of the density", "program": "our DFT code", "known_error": "In our tests on over 100 crystals, our DFT code's and VASP's mean charges of an element differed by 0.01 e in the median, and by about 0.3 e at most, in perchlorates, where our DFT code's match a calculation with all the electrons."}, "notes": ["A Bader charge is not an oxidation state: in a salt it's usually smaller, and in an alloy it also counts how the atoms share the space.", "Our own script averages the atoms' charges, and gives any maximum of the density on a bond between two like atoms of a non-metal or metalloid to those atoms.", "The values leave out spin–orbit coupling.", "The remaining notes are on the crystal's structure and ground state.", "The gap of a halide in r²SCAN is typically 25 to 35% too narrow, by our tests."], "values": {"mean_charges_e": {"Cs": 0.97, "Sb": 3.4, "F": -0.73}, "mean_basin_volumes_Å3": {"Cs": 35.8, "Sb": 8.2, "F": 17.7}}, "structure": {"cell": {"a": 8.036, "c": 8.103}, "sites": [["Cs", "3a", 0, 0, 0], ["Sb", "3b", 0, 0, 0.5], ["F", "18h", 0.1102, 0.8898, 0.6375]], "relaxed_in": "r²SCAN", "starting_structure": "a calculated one from the Alexandria database"}, "ground_state": {"method": "r²SCAN", "program": "our DFT code", "energy_above_hull_meV_per_atom": 0, "magnetic_order": "none"}, "run_times": {"this_property": ["Our DFT code, r²SCAN single point with Bader charges (8 atoms, 7×7×7 k-mesh): 12 s on 4 vCPUs (Intel Xeon)."]}}